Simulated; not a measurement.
{"film": "amorphous In–Zn oxide (In:Zn = 1:5)", "defect": "none", "method": "Plane-wave PAW DFT in VASP 6.6.1, with the potentials In_d, Ga_d_GW, Zn, O and H, at 450 eV, in a periodic amorphous cell of about 72 metal atoms, made self-consistent at the one k-point (¼, ¼, ¼). Each run begins with a rough one in PBEsol, which in a charged cell gives a BRMIX warning, as it starts from neutral atoms. Every run is a single point at a structure that r²SCAN relaxed in our DFT code, in a cell that a learned potential had quenched. The O K edge is the absorption of X-rays by one O's 1s electron, in the dipole approximation, as the mean of three polarisations. The cell is made self-consistent, without spin, with a whole 1s electron or half of one taken from that O and from the cell, in the meta-GGA r²SCAN or LAK. With that density held, the empty levels are found at four special k-points. A line's energy is its level, plus the cost in total energy of the whole hole in the same functional, plus one constant for each method, which puts crystalline ZnO's highest peak at 537.6 eV, the median of seven published spectra, which span 1.1 eV. Lines are Gaussians, 1 eV wide at half height, and there are no vibrations or excitations of a second electron. Everything is for 528 to 548 eV. The edge is where the cross-section first reaches 0.25 Mb, the mean energy is weighted by it, and a peak is a maximum that stands out by 3% of the highest. An initial-state shift is the depth of r²SCAN's 1s level with no hole, less the mean in the perfect cell. The O were drawn at random. In, Ga and Zn count as bonded to O within 2.65, 2.35 and 2.5 Å, and to H within 2.45, 2.2 and 2.25, and H to O within 1.3.", "film's_making": "The film is modelled by 6 cubic, periodic and stoichiometric cells of 150 atoms, with no surface and no hydrogen of their own. A learned potential cooled each from a melt, at 30 K/ps from 1,900 to 700 K, at no pressure. Most compositions were cooled more slowly, but those like this one then tend to crystallise. 2 more of this film's cells were dropped for beginning to crystallise. r²SCAN relaxed the cells to zero pressure, though a cube keeps a shear stress of about 1 GPa, and aged them: it put a vacancy (neutral, and +2) or a proton at each O, or a hydride beside each metal atom, relaxed, undid that and relaxed again, and kept any form that was over 0.04 eV lower with no O–O or metal–metal bond. A wider search can still find lower ones. A sputtered or ALD film isn't made so, and its structure may differ.", "known_errors": "At three sites in r²SCAN with a whole hole, a 3×3×3 mesh in place of the four k-points changed the cross-section by 1% on average, and moved the edge and peaks by at most 0.1 eV, though a faint peak can come or go. No larger cell was tried, and no second code has repeated a spectrum.", "lab_check": "Six measured peaks of crystalline β-Ga₂O₃, In₂O₃ and Mg(OH)₂ were compared with our nearest ones. On the scale that we had fixed beforehand, from the highest peaks of ZnO and MgO, r²SCAN's with a whole hole were 1.0 eV off on average, or 30% of the peaks' spacing, which misses our bar of 15%. That matched different peaks of MgO, so after seeing the spectra we set the scale here on ZnO alone. On it the miss is 0.5 eV (15%) with a whole hole in either functional, which is no fresh test. Half a hole does as well on the oxides, but gives no separate first peak in the hydroxide. The heights weren't checked, and we found no measured spectrum of a film like these or of a defect.", "series": "O K edges: perfect cells of amorphous In–Zn oxide (In:Zn = 1:5)", "cell": {"name": "cell 2", "atoms": "In12 Zn60 O78", "side_Å": 12.24, "film's_density_g/cm³": 5.92}, "atoms": [{"O": "atom 86", "neighbours_(and_how_many_O_each_metal_has)": "Zn at 2.02 Å (5 O), Zn at 2.05 Å (5 O), In at 2.20 Å (6 O), In at 2.26 Å (5 O)", "initial-state_shift_in_r²SCAN_eV": -0.13, "cross-section_in_Mb_at_every_0.5_eV_from_528_eV": {"r²SCAN, whole hole": "0.00 0.00 0.00 0.00 0.01 0.03 0.11 0.29 0.48 0.60 0.76 0.88 0.95 0.97 0.82 0.63 0.57 0.59 0.62 0.63 0.69 0.78 0.80 0.77 0.69 0.58 0.50 0.46 0.40 0.37 0.37 0.38 0.39 0.38 0.36 0.34 0.32 0.31 0.31 0.32 0.32"}, "peaks_in_eV_(and_Mb)": {"r²SCAN, whole hole": "534.3 (0.97), 538.9 (0.81)", "r²SCAN, half a hole": "534.2 (1.08), 539.2 (1.00)", "LAK, whole hole": "534.3 (0.96), 538.9 (0.77)"}, "edge_eV": {"r²SCAN, whole hole": 531.4, "r²SCAN, half a hole": 531.11, "LAK, whole hole": 531.38}, "mean_energy_eV": {"r²SCAN, whole hole": 538.38, "r²SCAN, half a hole": 538.51, "LAK, whole hole": 538.37}}, {"O": "atom 136", "neighbours_(and_how_many_O_each_metal_has)": "Zn at 1.97 Å (4 O), Zn at 2.04 Å (4 O), Zn at 2.11 Å (4 O), In at 2.11 Å (5 O)", "initial-state_shift_in_r²SCAN_eV": 0.58, "cross-section_in_Mb_at_every_0.5_eV_from_528_eV": {"r²SCAN, whole hole": "0.00 0.00 0.00 0.00 0.00 0.01 0.03 0.10 0.27 0.53 0.76 0.91 1.04 1.01 0.90 0.82 0.88 0.99 1.03 0.98 0.78 0.58 0.47 0.41 0.36 0.36 0.36 0.34 0.31 0.29 0.30 0.35 0.38 0.37 0.38 0.38 0.39 0.43 0.46 0.45 0.40"}, "peaks_in_eV_(and_Mb)": {"r²SCAN, whole hole": "534.1 (1.05), 537.0 (1.03), 547.1 (0.46)", "r²SCAN, half a hole": "534.2 (1.03), 537.1 (1.37), 546.8 (0.52)", "LAK, whole hole": "534.0 (1.02), 537.0 (0.96), 547.1 (0.44)"}, "edge_eV": {"r²SCAN, whole hole": 531.96, "r²SCAN, half a hole": 531.74, "LAK, whole hole": 531.9}, "mean_energy_eV": {"r²SCAN, whole hole": 538.44, "r²SCAN, half a hole": 538.58, "LAK, whole hole": 538.37}}, {"O": "atom 125", "neighbours_(and_how_many_O_each_metal_has)": "Zn at 1.92 Å (4 O), Zn at 1.94 Å (4 O), Zn at 1.96 Å (4 O), Zn at 2.02 Å (4 O)", "initial-state_shift_in_r²SCAN_eV": 0.07, "cross-section_in_Mb_at_every_0.5_eV_from_528_eV": {"r²SCAN, whole hole": "0.00 0.00 0.00 0.00 0.00 0.01 0.03 0.08 0.19 0.32 0.48 0.64 0.87 1.06 1.01 0.84 0.82 0.88 0.95 0.90 0.82 0.75 0.69 0.63 0.57 0.52 0.52 0.52 0.50 0.48 0.44 0.40 0.41 0.36 0.29 0.26 0.24 0.24 0.26 0.28 0.30"}, "peaks_in_eV_(and_Mb)": {"r²SCAN, whole hole": "534.6 (1.08), 537.0 (0.96)", "r²SCAN, half a hole": "534.5 (0.99), 537.8 (1.06)", "LAK, whole hole": "534.5 (1.04), 537.0 (0.91)"}, "edge_eV": {"r²SCAN, whole hole": 532.25, "r²SCAN, half a hole": 532.13, "LAK, whole hole": 532.14}, "mean_energy_eV": {"r²SCAN, whole hole": 538.55, "r²SCAN, half a hole": 538.84, "LAK, whole hole": 538.47}}, {"O": "atom 78", "neighbours_(and_how_many_O_each_metal_has)": "Zn at 1.95 Å (4 O), Zn at 2.01 Å (4 O), Zn at 2.01 Å (4 O), In at 2.19 Å (5 O)", "initial-state_shift_in_r²SCAN_eV": 0.08, "cross-section_in_Mb_at_every_0.5_eV_from_528_eV": {"r²SCAN, whole hole": "0.00 0.00 0.00 0.00 0.00 0.01 0.04 0.13 0.31 0.57 0.77 0.85 0.95 0.94 0.83 0.80 0.87 0.89 0.82 0.74 0.65 0.56 0.50 0.47 0.46 0.47 0.50 0.46 0.43 0.45 0.43 0.41 0.42 0.40 0.41 0.43 0.43 0.40 0.39 0.40 0.42"}, "peaks_in_eV_(and_Mb)": {"r²SCAN, whole hole": "534.2 (0.97), 536.3 (0.89), 541.0 (0.50), 545.6 (0.44)", "r²SCAN, half a hole": "534.1 (0.94), 536.4 (1.14), 540.6 (0.64), 545.3 (0.51)", "LAK, whole hole": "534.0 (0.93), 536.2 (0.86), 541.0 (0.48), 545.7 (0.43)"}, "edge_eV": {"r²SCAN, whole hole": 531.85, "r²SCAN, half a hole": 531.61, "LAK, whole hole": 531.76}, "mean_energy_eV": {"r²SCAN, whole hole": 538.67, "r²SCAN, half a hole": 538.82, "LAK, whole hole": 538.63}}, {"O": "atom 93", "neighbours_(and_how_many_O_each_metal_has)": "Zn at 1.95 Å (4 O), Zn at 1.96 Å (4 O), Zn at 2.06 Å (4 O), Zn at 2.10 Å (4 O)", "initial-state_shift_in_r²SCAN_eV": 0.38, "cross-section_in_Mb_at_every_0.5_eV_from_528_eV": {"r²SCAN, whole hole": "0.00 0.00 0.00 0.00 0.00 0.01 0.03 0.10 0.22 0.42 0.69 0.96 1.08 1.17 1.07 0.86 0.84 0.97 1.02 0.92 0.81 0.64 0.44 0.33 0.30 0.30 0.32 0.35 0.35 0.35 0.38 0.42 0.42 0.38 0.34 0.34 0.37 0.41 0.40 0.37 0.39"}, "peaks_in_eV_(and_Mb)": {"r²SCAN, whole hole": "534.6 (1.17), 536.9 (1.03), 543.8 (0.43), 546.7 (0.42)", "r²SCAN, half a hole": "534.5 (1.16), 536.9 (1.28), 543.4 (0.52)", "LAK, whole hole": "534.5 (1.13), 536.8 (1.00), 543.8 (0.41), 546.7 (0.41)"}, "edge_eV": {"r²SCAN, whole hole": 532.1, "r²SCAN, half a hole": 531.97, "LAK, whole hole": 532.03}, "mean_energy_eV": {"r²SCAN, whole hole": 538.37, "r²SCAN, half a hole": 538.54, "LAK, whole hole": 538.31}}, {"O": "atom 95", "neighbours_(and_how_many_O_each_metal_has)": "Zn at 1.84 Å (4 O), Zn at 1.96 Å (4 O), Zn at 2.00 Å (5 O), In at 2.54 Å (5 O)", "initial-state_shift_in_r²SCAN_eV": -0.28, "cross-section_in_Mb_at_every_0.5_eV_from_528_eV": {"r²SCAN, whole hole": "0.00 0.00 0.00 0.00 0.01 0.03 0.09 0.22 0.44 0.65 0.74 0.70 0.67 0.66 0.63 0.69 0.86 0.99 0.97 0.92 0.80 0.62 0.53 0.50 0.45 0.44 0.48 0.50 0.49 0.47 0.44 0.42 0.41 0.42 0.40 0.35 0.34 0.38 0.38 0.33 0.31"}, "peaks_in_eV_(and_Mb)": {"r²SCAN, whole hole": "533.0 (0.74), 536.6 (1.00), 541.5 (0.50), 546.7 (0.39)", "r²SCAN, half a hole": "533.7 (0.75), 537.2 (1.24), 541.7 (0.60), 546.3 (0.46)", "LAK, whole hole": "532.9 (0.71), 536.6 (0.95), 541.5 (0.49), 546.8 (0.38)"}, "edge_eV": {"r²SCAN, whole hole": 531.59, "r²SCAN, half a hole": 531.37, "LAK, whole hole": 531.48}, "mean_energy_eV": {"r²SCAN, whole hole": 538.62, "r²SCAN, half a hole": 538.77, "LAK, whole hole": 538.57}}, {"O": "atom 128", "neighbours_(and_how_many_O_each_metal_has)": "Zn at 1.94 Å (4 O), Zn at 2.00 Å (4 O), Zn at 2.09 Å (5 O), In at 2.17 Å (5 O)", "initial-state_shift_in_r²SCAN_eV": 0.2, "cross-section_in_Mb_at_every_0.5_eV_from_528_eV": {"r²SCAN, whole hole": "0.00 0.00 0.00 0.00 0.00 0.02 0.07 0.22 0.48 0.73 0.86 0.81 0.75 0.78 0.74 0.67 0.66 0.69 0.74 0.77 0.69 0.61 0.56 0.54 0.58 0.61 0.63 0.62 0.52 0.46 0.49 0.48 0.45 0.45 0.45 0.43 0.41 0.35 0.32 0.32 0.34"}, "peaks_in_eV_(and_Mb)": {"r²SCAN, whole hole": "533.1 (0.86), 537.4 (0.77), 541.2 (0.64), 543.2 (0.49)", "r²SCAN, half a hole": "533.9 (0.87), 537.0 (0.89), 541.0 (0.81)", "LAK, whole hole": "532.9 (0.85), 537.3 (0.74), 541.3 (0.61), 543.2 (0.48)"}, "edge_eV": {"r²SCAN, whole hole": 531.57, "r²SCAN, half a hole": 531.29, "LAK, whole hole": 531.51}, "mean_energy_eV": {"r²SCAN, whole hole": 538.72, "r²SCAN, half a hole": 538.87, "LAK, whole hole": 538.69}}, {"O": "atom 148", "neighbours_(and_how_many_O_each_metal_has)": "Zn at 1.91 Å (4 O), Zn at 2.00 Å (4 O), Zn at 2.01 Å (4 O), Zn at 2.05 Å (4 O)", "initial-state_shift_in_r²SCAN_eV": -0.26, "cross-section_in_Mb_at_every_0.5_eV_from_528_eV": {"r²SCAN, whole hole": "0.00 0.00 0.00 0.00 0.01 0.02 0.07 0.16 0.30 0.43 0.54 0.68 0.86 1.04 1.04 0.83 0.75 0.85 0.92 0.86 0.74 0.59 0.51 0.49 0.48 0.50 0.51 0.46 0.46 0.50 0.50 0.50 0.52 0.51 0.48 0.46 0.43 0.39 0.35 0.32 0.33"}, "peaks_in_eV_(and_Mb)": {"r²SCAN, whole hole": "534.7 (1.08), 537.0 (0.92), 544.0 (0.52)", "r²SCAN, half a hole": "534.7 (1.09), 536.7 (1.07), 543.8 (0.64)", "LAK, whole hole": "534.7 (1.04), 537.0 (0.88), 540.9 (0.50), 543.9 (0.50)"}, "edge_eV": {"r²SCAN, whole hole": 531.85, "r²SCAN, half a hole": 531.57, "LAK, whole hole": 531.76}, "mean_energy_eV": {"r²SCAN, whole hole": 538.84, "r²SCAN, half a hole": 539.06, "LAK, whole hole": 538.79}}], "mean_spectrum_of_those_atoms": {"cross-section_in_Mb_at_every_0.5_eV_from_528_eV": {"r²SCAN, whole hole": "0.00 0.00 0.00 0.00 0.00 0.02 0.06 0.16 0.34 0.53 0.70 0.80 0.90 0.95 0.88 0.77 0.78 0.86 0.88 0.84 0.75 0.64 0.56 0.52 0.49 0.47 0.48 0.46 0.43 0.42 0.42 0.42 0.42 0.41 0.39 0.37 0.37 0.36 0.36 0.35 0.35", "r²SCAN, half a hole": "0.00 0.00 0.00 0.00 0.02 0.05 0.12 0.24 0.38 0.52 0.65 0.79 0.92 0.96 0.88 0.85 0.92 1.02 1.07 1.03 0.93 0.81 0.72 0.66 0.62 0.62 0.61 0.57 0.53 0.52 0.52 0.52 0.51 0.48 0.46 0.44 0.43 0.43 0.41 0.40 0.41", "LAK, whole hole": "0.00 0.00 0.00 0.00 0.01 0.02 0.07 0.18 0.36 0.56 0.71 0.80 0.88 0.92 0.84 0.74 0.76 0.82 0.84 0.80 0.71 0.61 0.54 0.50 0.47 0.46 0.46 0.45 0.42 0.41 0.40 0.41 0.41 0.40 0.38 0.37 0.36 0.36 0.35 0.34 0.35"}, "peaks_in_eV_(and_Mb)": {"r²SCAN, whole hole": "534.5 (0.95), 536.9 (0.88)", "r²SCAN, half a hole": "534.4 (0.96), 537.0 (1.07)", "LAK, whole hole": "534.4 (0.92), 536.9 (0.84)"}, "edge_eV": {"r²SCAN, whole hole": 531.77, "r²SCAN, half a hole": 531.54, "LAK, whole hole": 531.7}, "mean_energy_eV": {"r²SCAN, whole hole": 538.57, "r²SCAN, half a hole": 538.75, "LAK, whole hole": 538.53}}, "run_times": ["r²SCAN ground state, with core levels and field gradients, in VASP (150 atoms): 463 s on 16 vCPUs (Intel Xeon).", "r²SCAN single point with a core hole, and its absorption at that density, in VASP, 8 runs (150 atoms): 972 to 1,649 s each on 16 vCPUs (AMD EPYC, Intel Xeon).", "r²SCAN single point with half a core hole, and its absorption at that density, in VASP, 8 runs (150 atoms): 688 to 1,909 s each on 16 vCPUs (AMD EPYC, Intel Xeon).", "LAK single point with a core hole, and its absorption at that density, in VASP, 8 runs (150 atoms): 1,055 to 1,458 s each on 16 vCPUs (AMD EPYC, Intel Xeon).", "LAK ground state, with core levels and field gradients, in VASP (150 atoms): 418 s on 16 vCPUs (Intel Xeon)."]}